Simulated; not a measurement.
{"formula": "Ba2LaNbO6", "space_group": "C2/m", "property": "point defect", "of": {"defect": "K on Ba's site"}, "method": {"name": "HSE06 supercell at one k-point, with the atoms held where r²SCAN left them after a search in PBEsol, and corrected for its size", "program": "VASP 6.6.1, with our DFT code for the band gap and the permittivities, and pydefect 0.10.1 for the correction"}, "notes": ["Charges from +1 to −1 were calculated, in a supercell of 60 atoms whose images lie 10.5 Å apart. There, at one mean-value k-point, away from Γ, VASP relaxed ten defect structures with PBEsol, and then, with r²SCAN, the best at each charge that the defect held. A relaxation stops, often at its first step in the second functional, once it is predicted to gain under 4 meV more in the first or 8 meV in the second, and that gain is counted. One that runs out of steps may have up to 50 meV left. The size correction (after Kumagai and Oba) uses a static permittivity of 35 to 61 by axis.", "This K has no valence electron left to give once the defect's charge is −1, so at +1 the further holes are on the host's atoms. Only the nearest neighbours are listed, so longer bonds may be left out.", "In such a compound of Nb, HSE06's gap may be too wide as well as too narrow, and the levels' depths err with it.", "The remaining notes are on the crystal's structure and ground state.", "In a wide-gap oxide of Ti, V, Nb, Ta, Mo or W, the gap in r²SCAN is typically 0 to 15% below the measured edge of absorption, by our tests."], "caution": "Some of these results are doubtful; see the notes after them.", "structure": {"cell": {"a": 10.529, "b": 6.092, "c": 6.171, "beta": 125.13}, "sites": [["Ba", "4i", 0.2478, 0, 0.7407], ["La", "2a", 0, 0, 0], ["Nb", "2d", 0, 0.5, 0.5], ["O", "4i", 0.2738, 0, 0.2012], ["O", "8j", 0.0402, 0.2687, 0.3152]], "relaxed_in": "r²SCAN", "starting_structure": "a measured one from the Crystallography Open Database"}, "values": {"host_band_gap_eV": 4.58, "stable_charges": [1, -1], "transition_levels": [{"charges": "+1/-1", "above_valence_band_eV": 1.03, "below_conduction_band_eV": 3.55}]}, "ground_state": {"method": "r²SCAN", "program": "our DFT code", "energy_above_hull_meV_per_atom": 0, "magnetic_order": "none"}, "notes_on_the_results": {"notes": ["VASP then ran HSE06 on three of the defect's structures and on the perfect cell, with the atoms held. Those are the states that were stable in r²SCAN or might become so, and the hybrid hasn't tested any other charge. The valence-band top is the perfect cell's highest level, moved by r²SCAN's step from its k-point to the true top, and the gap of 4.6 eV is HSE06's by our DFT code.", "As the Fermi level rises through the gap, the defect's charge goes from +1 to −1. (+1/−1) lies 1.03 eV above the valence-band top and 3.55 eV below the conduction-band bottom. It takes more than one electron at once (negative U), and there the charge 0 lies 0.31 eV higher.", "Counting from the valence-band top, the study from r²SCAN's energies, in the same gap, has (+1/−1) at 0.96 eV.", "At a charge of −1, it has 9 O at 2.78 to 3.32 Å, where Ba had 9 O at 2.69 to 3.28 Å. At a charge of +1, it has 10 O at 2.65 to 3.42 Å, where Ba had 9 O at 2.69 to 3.28 Å (of which 1 O is now 3.39 Å away), and lies 0.3 Å off the site, and one O atom has moved 1.0 Å towards the defect's site, and two O have formed a bond of 1.50 Å.", "At a charge of +1, HSE06 leaves a force of 0.8 eV/Å, net of any in the perfect cell, on an atom, so that state might gain up to some tenths of an eV by relaxing."], "on_the_method": {"known_error": "Only two deep acceptors' levels were checked, which were 0.06 and 0.13 eV deeper than measured."}}, "run_times": {"this_property": ["Our DFT code, r²SCAN single point (10 atoms, 60 k-points): 10 s on 4 vCPUs (Intel Xeon).", "Our DFT code, HSE06 single point with band energies (10 atoms, 3×3×3 k-mesh, bands at 6 k-points): 24 s on 16 vCPUs (AMD EPYC).", "Our DFT code, r²SCAN single point with band energies (10 atoms, 5×5×5 k-mesh, bands at 4 k-points): 19 s on 4 vCPUs (Intel Xeon).", "Our DFT code, r²SCAN DFPT Γ-point phonons, permittivity and Born charges with their ground state (10 atoms, 60 k-points, further k-points of its own for the field's response): 18 s on 16 vCPUs (AMD EPYC).", "pydefect, finite-size charge corrections, 24 runs: 2 to 3 s each on 4 vCPUs, summing to 53 s.", "Its runs, timed or not, include those on the perfect crystal, and the semilocal search for the defect's structures."]}}